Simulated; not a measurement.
{"formula": "Na3Ce3PuS8", "space_group": "R-3m", "property": "a calculation that gave no result", "of": {"calculation": "small strains"}, "method": {"name": "small strains, for the crystal as relaxed in r²SCAN+rVV10", "program": "The DFT code for the ground state"}, "notes": ["The remaining notes are on the crystal's structure and ground state.", "r²SCAN leaves the 4f electron of trivalent Ce at the Fermi level, which can make an insulator a metal. A partly filled 4f shell has several states in r²SCAN, and a calculation can end in one that is up to 0.1 eV per atom above the lowest.", "A partly filled 5f shell has several states in r²SCAN, and a calculation can end in one that is up to 0.1 eV per atom above the lowest, with another gap and another ranking of the magnetic orders.", "r²SCAN+rVV10 can give a metal moments that are too large, or that the real one lacks, and can choose the wrong order."], "caution": "The crystal's structure or ground state is in some doubt; see the notes after the results.", "structure": {"cell": {"a": 8.241, "c": 19.464}, "sites": [["Na", "9d", 0.5, 0, 0.5], ["Ce", "9e", 0.5, 0, 0], ["Pu", "3a", 0, 0, 0], ["S", "6c", 0, 0, 0.2542], ["S", "18h", 0.1628, 0.8372, 0.0756]], "relaxed_in": "r²SCAN+rVV10", "starting_structure": "a calculated one from the Alexandria database"}, "ground_state": {"method": "r²SCAN+rVV10", "program": "dft", "energy_above_hull_meV_per_atom": 29, "magnetic_order": "ferromagnetic", "kind_of_order_is_decided_in_this_method": false}, "notes_on_the_results": {"notes": ["A strained cell's electrons did not reach self-consistency.", "The remaining notes are on the crystal's structure and ground state.", "The ground state's moments on plutonium are the spins alone, without the orbital moments that spin–orbit coupling brings. The real moments on plutonium, and their order, may be quite different, or they may vanish.", "The magnetic order is undecided, since the lowest states are too close to rank with confidence.", "The ground state's Fermi level lies less than 0.1 eV below a gap of about 0.4 eV, with 1 hole between them for every 15 atoms. r²SCAN puts the filled 5f levels of plutonium too high and the empty ones too low, which can close a gap, and then makes its magnetic order unreliable.", "A further run with spin–orbit coupling ended with markedly other moments than the ground state's, which may or may not be the coupling's doing."]}, "run_times": {"this_calculation": ["r²SCAN+rVV10 relaxation in a fixed cell for the elastic constants, with its SCF unconverged, 5 runs (15 atoms, 8×8×8 k-mesh, spin-polarised): 9.2 to 38 min each on 16 vCPUs (Intel Xeon), summing to 1.7 h.", "r²SCAN+rVV10 relaxation in a fixed cell for the elastic constants (15 atoms, 8×8×8 k-mesh, spin-polarised, 5 steps): 38 min on 16 vCPUs (Intel Xeon).", "Together these used 37 vCPU-hours."]}}